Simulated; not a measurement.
{"material": "LaRh₃ on 4H-SiC(0001)", "family": "contacts to silicon carbide", "design": {"semiconductor": "4H-SiC", "face": "(0001)", "contact": "LaRh3"}, "name": "LaRh₃ on 4H-SiC(0001)", "semiconductor": "4H-SiC", "semiconductor_face": "(0001)", "contact": "LaRh3", "contact_structure": "relaxed from COD 1539391", "contact_space_group": "R-3m", "spin": "none, so any magnetic order is left out", "terminating_element": null, "segregated_element": null, "method": "Periodic cells of alternating semiconductor and contact, each with two interfaces and its own orientation of the contact, which takes the strain. The learned potential PET-MAD chose each cell's endings and arrangement. Our DFT code then relaxed all but the semiconductor's middle in r²SCAN (PAW, 480 eV). A barrier joins r²SCAN's Fermi level to the bulk's HSE06 band edges through the electrostatic potential in that middle, with spin–orbit coupling in the valence edge. It is the named face's, and the interface energy is the mean of that face's and the opposite one's. The interface energy is against the bulk semiconductor and the strained contact, whose strain energy is the learned potential's, at the chemical potentials given, which are in the middle of any range that is left free, and against the pure element for any added atoms. That with no reservoir has each cell at the potentials that favour it least, of those that the two crystals allow. A relaxation has settled once its forces are under 0.12 eV/Å and the next step promises under 0.03 eV, or once they are under 0.35 eV/Å and two steps have gained under 0.03 eV.", "check_against_measurements": {"summary": "This method failed its comparison with measurements on such contacts. Against 8 published barriers of cleanly laid or reacted contacts on bare 6H-SiC, it was 0.39 eV off (root mean square), and 0.18 eV too high on average. Seven more, on oxygen-covered 3C-SiC, were 0.71 eV too low. Over all 15, the difference between two contacts was 0.51 eV off, which is worse than the 0.41 eV of predicting none, and had the right sign in only 12 of 23 pairs that differ by 0.2 eV or more. Most compounds, and interface energies, are unchecked. The calculated gaps are 0.11 to 0.14 eV under the measured ones in Hara's thesis (Kyoto University). So these values are this method's, and aren't known to be a real contact's.", "properties": {}}, "notes": ["with one cell, the barrier is that of the arrangement found, and another search could give a different one", "on this polar face the barrier is rough, as the potential's slope in the semiconductor's middle is followed in a straight line to the face", "every interface is clean and at 0 K; the search lets the outer 3 to 4 Å of each crystal mix, which for a reactive metal can take up most or all of the contact, as that may be only 11 Å thick", "the search is short and can miss the lowest arrangement, and the barriers have no image lowering or band bending", "the k-mesh is shifted to leave out the zone's centre, so states at a band's very edge aren't sampled; a negative barrier means that the Fermi level lies in the band, and its size is rough", "VASP supplied the band edges' small steps from the k-mesh to the true extrema, and the spin–orbit shift", "the search could add or remove outer atoms, so the element that meets the contact needn't be the one that usually ends this face"], "electron_barrier_eV": 1.68, "hole_barrier_eV": 1.45, "hse06_band_gap_eV": 3.14, "interface_energy_J_per_m2": 0.42, "interface_energy_with_no_reservoir_J_per_m2": 0.88, "values_are": "means over the cells", "cells_without_a_result": 0, "barrier_standard_error_eV": 0.27, "barrier_standard_error_is": "from the 0.27 eV by which such a contact's cells usually scatter", "chemical_potentials_against_the_elements_eV": {"Si": -0.36, "C": -0.36, "La": -1.1, "Rh": -0.37}, "cells": [{"contact_face": "(0001)", "contact_strains_percent": [0.2, 0.2], "area_angstrom2": 24.6, "formula": "C27La5Rh15Si31", "electron_barrier_eV": 1.68, "hole_barrier_eV": 1.45, "interface_energy_J_per_m2": 0.42, "rough_electron_barrier_at_the_opposite_face_eV": 1.25, "k_mesh": [6, 6, 1], "largest_force_eV_per_angstrom": 0.096, "relaxation_settled": true, "thickest_mixed_layer_angstrom": 0.0, "contact_atoms": 20, "contact_atoms_over_3.6_angstrom_from_the_semiconductors": 11, "structure_from_the_learned_potential": {"lattice_angstrom": [[0.0, 5.327, 0.0], [-4.614, -2.664, 0.0], [1.952, 2.997, 39.74]], "species": ["La", "Rh", "La", "Rh", "Rh", "Rh", "Si", "Si", "Si", "C", "C", "C", "Si", "Si", "Si", "C", "C", "C", "Si", "Si", "Si", "C", "C", "C", "Si", "Si", "Si", "C", "C", "C", "Si", "Si", "Si", "C", "C", "C", "Si", "Si", "Si", "C", "C", "C", "Si", "Si", "Si", "C", "C", "C", "Si", "Si", "Si", "C", "C", "C", "Si", "Si", "Si", "C", "C", "C", "Si", "Si", "Si", "Rh", "Si", "Rh", "La", "Rh", "La", "Rh", "Rh", "Rh", "Rh", "La", "Rh", "Rh", "Rh", "Rh"], "cartesian_positions_angstrom": [[-3.076, 3.547, -16.891], [-1.542, 0.882, -16.033], [-0.0, 3.547, -15.481], [-2.683, 1.976, -13.746], [-1.911, -0.656, -13.744], [-0.019, 1.328, -13.749], [-1.248, 2.846, -12.253], [-4.598, 2.314, -12.255], [-3.386, 0.155, -12.255], [-1.532, 2.665, -10.389], [-3.085, 0.002, -10.389], [-4.615, 2.653, -10.39], [-3.072, 1.776, -9.765], [-1.544, -0.887, -9.766], [-4.615, -0.897, -9.765], [-3.073, 1.776, -7.878], [-1.542, 4.44, -7.88], [-4.615, -0.895, -7.878], [-4.614, 0.886, -7.247], [-1.538, 0.885, -7.238], [-3.076, 3.55, -7.239], [-1.538, 0.887, -5.349], [-3.076, -1.777, -5.349], [-4.613, 0.887, -5.354], [-4.614, -0.888, -4.723], [-1.537, 4.438, -4.723], [-3.076, 1.775, -4.723], [-4.614, -0.888, -2.836], [-1.538, 4.44, -2.836], [-3.076, 1.776, -2.836], [-3.076, 0.0, -2.205], [0.0, 0.0, -2.205], [-1.538, 2.664, -2.205], [-3.076, 0.0, -0.312], [0.0, 0.0, -0.312], [-1.538, 2.664, -0.312], [-4.614, -0.888, 0.312], [-1.538, 4.44, 0.312], [-3.076, 1.776, 0.312], [-4.614, -0.888, 2.199], [-1.538, 4.44, 2.199], [-3.076, 1.776, 2.199], [-1.538, 0.888, 2.83], [-3.076, -1.776, 2.83], [-4.614, 0.888, 2.83], [-1.538, 0.89, 4.724], [-3.075, -1.774, 4.725], [-4.613, 0.888, 4.726], [-4.614, -0.889, 5.352], [-1.537, 4.442, 5.351], [-3.075, 1.778, 5.351], [-3.074, 1.78, 7.239], [-4.613, -0.89, 7.24], [-1.537, 4.444, 7.239], [-3.08, 0.004, 7.87], [-1.533, 2.668, 7.869], [-4.611, 2.663, 7.88], [-3.089, 0.009, 9.757], [-1.523, 2.675, 9.764], [0.004, 5.316, 9.786], [0.003, 1.767, 10.446], [-1.552, 4.447, 10.401], [-3.05, 1.78, 10.429], [-4.388, -1.387, 12.733], [-2.197, -0.28, 12.665], [-2.268, 2.144, 12.616], [0.246, 3.853, 14.116], [-2.584, 3.911, 14.81], [-1.171, 1.213, 15.72], [-3.442, 2.551, 17.111], [-1.131, 3.877, 17.154], [-3.44, -0.118, 17.1], [0.444, 3.874, 19.262], [-1.124, 1.215, 19.278], [-2.688, 3.884, 19.276], [-3.43, 2.547, 21.428], [-1.121, 3.878, 21.411], [-3.432, -0.115, 21.433]]}, "structure_relaxed_in_r2scan": {"lattice_angstrom": [[0.0, 5.327, 0.0], [-4.614, -2.664, 0.0], [1.952, 2.995, 39.782]], "species": ["La", "Rh", "La", "Rh", "Rh", "Rh", "Si", "Si", "Si", "C", "C", "C", "Si", "Si", "Si", "C", "C", "C", "Si", "Si", "Si", "C", "C", "C", "Si", "Si", "Si", "C", "C", "C", "Si", "Si", "Si", "C", "C", "C", "Si", "Si", "Si", "C", "C", "C", "Si", "Si", "Si", "C", "C", "C", "Si", "Si", "Si", "C", "C", "C", "Si", "Si", "Si", "C", "C", "C", "Si", "Si", "Si", "Rh", "Si", "Rh", "La", "Rh", "La", "Rh", "Rh", "Rh", "Rh", "La", "Rh", "Rh", "Rh", "Rh"], "cartesian_positions_angstrom": [[-3.081, 3.552, -16.87], [-1.546, 0.902, -16.045], [-0.007, 3.549, -15.501], [-2.675, 1.986, -13.722], [-1.921, -0.644, -13.729], [-0.02, 1.319, -13.723], [-1.244, 2.856, -12.252], [-4.597, 2.31, -12.251], [-3.391, 0.155, -12.254], [-1.529, 2.669, -10.386], [-3.088, 0.002, -10.386], [-4.612, 2.649, -10.386], [-3.07, 1.776, -9.762], [-1.543, -0.885, -9.764], [-4.616, -0.897, -9.762], [-3.072, 1.775, -7.874], [-1.542, 4.442, -7.875], [-4.612, -0.899, -7.874], [-4.614, 0.884, -7.248], [-1.538, 0.887, -7.238], [-3.073, 3.548, -7.238], [-1.539, 0.886, -5.348], [-3.075, -1.775, -5.347], [-4.613, 0.886, -5.35], [-4.615, -0.89, -4.723], [-1.538, 4.439, -4.722], [-3.075, 1.776, -4.723], [-4.614, -0.888, -2.836], [-1.538, 4.44, -2.836], [-3.076, 1.776, -2.836], [-3.076, 0.0, -2.205], [0.0, 0.0, -2.205], [-1.538, 2.664, -2.205], [-3.076, 0.0, -0.312], [0.0, 0.0, -0.312], [-1.538, 2.664, -0.312], [-4.614, -0.888, 0.312], [-1.538, 4.44, 0.312], [-3.076, 1.776, 0.312], [-4.614, -0.888, 2.199], [-1.538, 4.44, 2.199], [-3.076, 1.776, 2.199], [-1.538, 0.888, 2.83], [-3.076, -1.776, 2.83], [-4.614, 0.888, 2.83], [-1.536, 0.89, 4.72], [-3.074, -1.773, 4.721], [-4.615, 0.889, 4.723], [-4.612, -0.888, 5.35], [-1.537, 4.444, 5.351], [-3.075, 1.779, 5.35], [-3.072, 1.783, 7.238], [-4.613, -0.888, 7.236], [-1.536, 4.446, 7.239], [-3.08, 0.007, 7.868], [-1.531, 2.67, 7.867], [-4.609, 2.666, 7.878], [-3.086, 0.009, 9.754], [-1.52, 2.677, 9.761], [0.006, 5.321, 9.787], [0.002, 1.773, 10.434], [-1.547, 4.449, 10.39], [-3.051, 1.782, 10.419], [-4.398, -1.366, 12.74], [-2.171, -0.312, 12.643], [-2.269, 2.155, 12.61], [0.294, 3.841, 14.146], [-2.58, 3.892, 14.788], [-1.178, 1.212, 15.668], [-3.452, 2.561, 17.142], [-1.16, 3.875, 17.146], [-3.454, -0.121, 17.093], [0.411, 3.818, 19.239], [-1.13, 1.211, 19.286], [-2.673, 3.934, 19.304], [-3.436, 2.533, 21.39], [-1.114, 3.876, 21.412], [-3.438, -0.11, 21.446]]}}], "notes_on_the_results": {"notes": ["the search could add or remove atoms at the chemical potentials given, as if from a reservoir, and the interface energy includes what that gained; had the two crystals been their only source, with pure elements left over, the same cells would give 0.88 J/m², or less if those elements reacted in turn"]}, "run_times": ["structure search with the learned potential PET-MAD (78 atoms): 568 s on 16 vCPUs (AMD EPYC).", "r²SCAN relaxation in our DFT code (78 atoms): 79 s on 16 vCPUs (Intel Xeon).", "r²SCAN single point in our DFT code (78 atoms): 205 s on 16 vCPUs (Intel Xeon)."]}